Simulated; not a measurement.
{"fragment": "CH3", "formula": "CH3", "face": "Mo(111)", "about": "Part of a network of reactions for the thermal atomic layer deposition of Mo on itself. The slab was cut from the crystal at rev-vdW-DF2's lattice (a = 3.149 Å), and is 9.7 Å thick, with its lowest 50% of atoms held. In rev-vdW-DF2 its surface energy is 8% above that of the lowest face that was tried, (110). In rev-vdW-DF2's tests of this slab with Cl, CO and an adatom, a finer k-mesh than the energies' moved an energy of adsorption by up to 0.03 eV (1.5%), a wider cell (where the site was the same) by 0.010 eV (0.6%), and more held layers by 0.06 eV (3.7%), where the percentages are of those energies' mean size.", "method": "Plane-wave PAW DFT. rev-vdW-DF2 made the structures and vibrations, from starts that learned potentials proposed, and r²SCAN+rVV10, optB88-vdW and RPBE are single points on those structures. optB88-vdW is close kin to rev-vdW-DF2, so their agreement shows little, and RPBE has no dispersion, so it binds large fragments too weakly. A star marks what is adsorbed. Each fragment is alone in its cell on a clean face, where a film that grows is crowded and rough. Energies are electronic, with no zero-point energy unless they say so. The slab is Mo84, with its lowest 42 atoms held, in a cell of 1.20 nm² by 25 Å, with a dipole correction. Its k-mesh is 2×2 shifted for structures and 3×3 shifted for energies, which are extrapolated from a Gaussian smearing of 0.2 eV. Each energy had a search for lower electronic states. rev-vdW-DF2's also tested for a magnet, and the other methods have spin only where it found one. Free molecules and solids were relaxed in rev-vdW-DF2 too, in cells and meshes of their own, and each method has one cutoff for them and the slab. Atoms count as bonded within 1.22 times the sum of their covalent radii plus 0.1 Å, and hollows of different stacking aren't told apart. Wavenumbers are with the slab held still, so by the reduced mass the stretch of a bond to one of its atoms is too low, by up to about half where that atom is much the lighter.", "search": "The learned potential PET-MAD relaxed 32 starts, which were made by docking it at random sites. It then tried 16 changes to the lowest. Another learned potential relaxed 96 more starts. DFT relaxed 3 of the proposed structures.", "known_errors": ["Against 9 binding energies of H, O and small molecules on Ru, Rh and Ir, derived from measurements, the mean absolute error was 0.33 eV (29% of the mean size) in rev-vdW-DF2, 0.49 (43%) in r²SCAN+rVV10, 0.33 (29%) in optB88-vdW and 0.29 (25%) in RPBE. In rev-vdW-DF2, all of them were too strong. RPBE's error is mostly that of NH₃ and two alkanes, which it binds too weakly or not at all. In rev-vdW-DF2, 7 differences between them of over 0.2 eV (0.61 on average) were 25% off, and 100% had the right sign. So rev-vdW-DF2 missed our pass mark (0.2 eV and 25%, with differences under 50% off and 85% right in sign). Trends between faces are barely tested. No measured case had a halogen, a precursor or a large ligand, or was on Mo or a compound.", "A random 75 early fragments were searched again, about three times as hard and from another seed. In rev-vdW-DF2 that found a state over 0.1 eV lower (3% of a mean formation energy) in 6 of them, by at most 0.8 eV. The larger ones among them had had about 50 to 65 starts on PET-MAD, where later ones have 112."], "adsorption_energy_eV": {"reaction": "CH3(g) → CH3*", "unpaired_electrons_in_the_gas": 1, "rev-vdW-DF2": -2.44, "r²SCAN+rVV10": -2.43, "optB88-vdW": -2.38, "RPBE": -1.88, "range": "0.56 eV, 25% of their mean size (0.06 eV without RPBE)", "signs": "agree"}, "formation_energy_eV": {"reaction": "CH4(g) → CH3* + 0.5 H2(g)", "rev-vdW-DF2": 0.02, "r²SCAN+rVV10": -0.08, "optB88-vdW": 0.03, "RPBE": 0.49, "range": "0.57 eV, 368% of their mean size (0.11 eV without RPBE)", "signs": "differ, but only by RPBE's"}, "desorption": {"about": "Whole, by detailed balance with an ideal gas, assuming that every collision sticks with no barrier, on 15 sites a nm². It may react sooner. The adsorbate's atoms vibrate harmonically on a rigid slab, with imaginary modes and those under 50 cm⁻¹ raised to that, which understates the entropy of what is loosely bound.", "°C": [200, 300, 400], "rev-vdW-DF2_zero_point_change_on_adsorbing_eV": 0.1, "free_energy_of_adsorption_at_10_Pa_eV": {"rev-vdW-DF2": [-1.24, -0.99, -0.76], "r²SCAN+rVV10": [-1.22, -0.98, -0.74], "optB88-vdW": [-1.18, -0.94, -0.7], "RPBE": [-0.67, -0.43, -0.19]}, "log10_rate_constant_per_s": {"rev-vdW-DF2": [-8.8, -4.5, -1.4], "r²SCAN+rVV10": [-8.7, -4.4, -1.3], "optB88-vdW": [-8.2, -4.0, -1.0], "RPBE": [-2.9, 0.5, 2.8], "range": [5.9, 5.0, 4.2], "range_without_RPBE": [0.6, 0.5, 0.4]}}, "in_rev-vdW-DF2": {"bonded": "C to 3 Mo", "bonds_to_the_slab_Å": {"C1–Mo(s)": [2.25, 2.66, 2.66]}, "own_bonds_Å": {"C1–H2": 1.13, "C1–H3": 1.1, "C1–H4": 1.13}, "bader_charge_e": -0.53, "bader_charges_e": {"C1": -0.43, "H2": -0.05, "H3": 0.01, "H4": -0.05}, "work_function_eV": {"clean": 4.27, "with_it": 4.12}, "d_band_centre_of_the_bonded_atoms_when_clean_eV": -0.13, "largest_move_of_a_slab_atom_Å": 0.09, "wavenumbers_cm-1": "135 159 282 396 590 666 1244 1340 1342 2602 2610 2949", "poses_and_their_eV_above_it_on_the_structures_mesh": [["C to 3 Mo", 0.0], ["C to 2 Mo", 0.09], ["C to 1 Mo", 0.37]], "structure_Å": "C1 0.00 0.00 1.45; H2 0.50 -0.96 1.79; H3 -0.83 0.16 2.16; H4 0.82 0.71 1.79; Mo(s) -0.75 0.14 -0.67; Mo(s) 0.95 2.05 0.05; Mo(s) 0.13 -2.26 0.05"}, "run_times": ["a search for a fragment's poses with the learned potential PET-MAD (88 atoms): 76 s on 16 vCPUs (AMD EPYC).", "relaxations with a learned potential, and not DFT (88 atoms): 12 s on one shared H100.", "rev-vdW-DF2 relaxation of a slab, 4 runs (84 to 88 atoms): 71 to 213 s each on 16 vCPUs (AMD EPYC, Intel Xeon).", "rev-vdW-DF2 single point on a slab, with a search for lower electronic states, 4 runs (84 to 88 atoms): 55 to 1,283 s each on 16 vCPUs (AMD EPYC, Intel Xeon).", "r²SCAN+rVV10 single point on a slab, with a search for lower electronic states, 2 runs (84 to 88 atoms): 183 to 311 s each on 16 vCPUs (AMD EPYC, Intel Xeon).", "optB88-vdW single point on a slab, with a search for lower electronic states, 2 runs (84 to 88 atoms): 81 to 101 s each on 16 vCPUs (AMD EPYC, Intel Xeon).", "RPBE single point on a slab, with a search for lower electronic states, 2 runs (84 to 88 atoms): 105 to 168 s each on 16 vCPUs (AMD EPYC, Intel Xeon).", "rev-vdW-DF2 force constants of an adsorbate by finite differences in the DFT code (88 atoms): 573 s on 16 vCPUs (AMD EPYC)."]}